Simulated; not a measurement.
{"formula": "CsRb2Sb2Br9", "space_group": "P-3m1", "property": "band gap", "method": {"name": "HSE06, without phonons or spin–orbit coupling, but for the values that name the coupling", "program": "dft", "known_error": "In our tests on 31 oxides and halides of Zn, Cd, Ga, In, Ge, Sn or Sb, HSE06's gap was nearly always narrower than the measured one, by 0.55 eV on average."}, "notes": ["The change that spin–orbit coupling makes to the gap is from HSE06 made self-consistent with it."], "values": {"band_gap_eV": 2.33, "gap_type": "direct", "valence_top_at": "Γ", "conduction_bottom_at": "Γ", "least_direct_gap_eV": 2.33, "band_gap_with_spin_orbit_eV": 2.18, "gap_type_with_spin_orbit": "indirect", "least_direct_gap_with_spin_orbit_eV": 2.22}, "structure": {"cell": {"a": 7.782, "c": 9.584}, "sites": [["Cs", "1a", 0, 0, 0], ["Rb", "2d", "1/3", "2/3", 0.333], ["Sb", "2d", "1/3", "2/3", 0.8072], ["Br", "3e", 0.5, 0, 0], ["Br", "6i", 0.1673, 0.8327, 0.6568]], "relaxed_in": "r²SCAN+rVV10", "starting_structure": "a calculated one, made by putting other elements into a structure from the Materials Project or the Crystallography Open Database and relaxing it with the learned potential PET-OMat"}, "ground_state": {"method": "r²SCAN+rVV10", "program": "dft", "energy_above_hull_meV_per_atom": 9, "band_gap_eV": 1.96, "band_gap_with_spin_orbit_eV": 1.83, "magnetic_order": "none"}, "run_times": {"this_property": ["HSE06 single point with band energies, 2 runs (14 atoms): 11 s (9 k-points, bands at 1 k-point) and 14 s (18 k-points, bands at 2 k-points) on 16 vCPUs.", "HSE06+SOC single point with band energies (14 atoms, 9 k-points, bands at 1 k-point): 40 s on 32 vCPUs (Intel Xeon).", "Together these used 28 vCPU-minutes."]}}